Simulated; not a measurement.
{"formula": "PdCuZnAl", "space_group": "P4mm", "property": "electric field gradients and quadrupole couplings", "method": {"name": "r²SCAN", "program": "our DFT code", "known_error": "In our tests on 74 crystals, 83 quadrupole couplings of various elements lay typically 10% from the measured ones, and within 25% four times in five, though small ones can be far off."}, "notes": ["The gradients are for atoms at rest. Vzz is the tensor's principal value of largest size. A coupling is the size of eQVzz/h, for the isotope's tabulated quadrupole moment Q (Stone, IAEA, INDC(NDS)-0833, 2021).", "The gradient at Pd is what is left of large parts that cancel. In our repeats of gradients over 0.3 × 10²¹ V/m² that passed our other checks, our DFT code's and VASP's sizes differed by over a quarter at 3 of 36 sites of Pd and 12 of 55 of Pt."], "caution": "Some of these results are doubtful; see the notes after them.", "structure": {"cell": {"a": 3.008, "c": 5.921}, "sites": [["Pd", "1a", 0, 0, 0], ["Cu", "1a", 0, 0, 0.49], ["Zn", "1b", 0.5, 0.5, 0.7262], ["Al", "1b", 0.5, 0.5, 0.2456]], "relaxed_in": "r²SCAN", "starting_structure": "a calculated one from the Alexandria database"}, "values": {"sites": {"Pd": {"Vzz_1e21_V_per_m2": 0.82, "asymmetry": 0.0, "isotope": "105Pd", "quadrupole_coupling_size_MHz": 13.1, "highest_NQR_line_MHz": 3.92}, "Cu": {"Vzz_1e21_V_per_m2": -0.93, "asymmetry": 0.0, "Vzz_axis": "along c", "isotope": "63Cu", "quadrupole_coupling_size_MHz": 4.93, "highest_NQR_line_MHz": 2.47}, "Zn": {"Vzz_1e21_V_per_m2": -0.65, "asymmetry": 0.0, "isotope": "67Zn", "quadrupole_coupling_size_MHz": 1.91, "highest_NQR_line_MHz": 0.572}, "Al": {"Vzz_1e21_V_per_m2": -0.16, "asymmetry": 0.0, "isotope": "27Al", "quadrupole_coupling_size_MHz": 0.574, "highest_NQR_line_MHz": 0.172}}}, "ground_state": {"method": "r²SCAN", "program": "our DFT code", "energy_above_hull_meV_per_atom": 46, "magnetic_order": "none"}, "notes_on_the_results": {"notes": ["At Cu, a coarser mesh of k-points changes the gradient by 6%.", "By Löwdin's projections, Cu's d orbitals hold 9.77 electrons, and dxy + dx²−y² − (dxz + dyz)/2 − dz² is −0.02, with z along the axis of Vzz. These counts move charge from anions to cations, so they compare only between sites with like neighbours, and to about 0.03 electron. A positive imbalance makes Vzz more positive, but uneven p orbitals, which aren't counted, often outweigh it.", "At Pd, Zn and Al, a coarser mesh of k-points may change the gradient by up to a quarter, or by 0.04 × 10²¹ V/m² where it is small."]}, "run_times": {"this_property": ["Our DFT code, r²SCAN single point with electric field gradients (4 atoms, 18,772 k-points): 26 s on 16 vCPUs (AMD EPYC).", "Our DFT code, r²SCAN single point with electric field gradients (4 atoms, 7,200 k-points): 40 s on 4 vCPUs (AMD EPYC).", "Our DFT code, r²SCAN single point (4 atoms, 3,872 k-points): 29 s on 4 vCPUs (AMD EPYC).", "Together these used 12 vCPU-minutes."]}}